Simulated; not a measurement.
{"formula": "NaHg2F5", "space_group": "Cmcm", "property": "Bader charges", "method": {"name": "r²SCAN, with Bader's analysis of the density", "program": "our DFT code", "known_error": "In our tests on over 100 crystals, our DFT code's and VASP's mean charges of an element differed by 0.01 e in the median, and by about 0.3 e at most, in perchlorates, where our DFT code's match a calculation with all the electrons."}, "notes": ["A Bader charge is not an oxidation state: in a salt it's usually smaller, and in an alloy it also counts how the atoms share the space.", "Our own script averages the atoms' charges, and gives any maximum of the density on a bond between two like atoms of a non-metal or metalloid to those atoms.", "The values leave out spin–orbit coupling.", "The remaining notes are on the crystal's structure and ground state.", "The gap of a halide in r²SCAN is typically 25 to 35% too narrow, by our tests.", "With spin–orbit coupling a gap in r²SCAN is usually too narrow, so it needn't be nearer the real one than the gap without."], "structure": {"cell": {"a": 4.365, "b": 11.677, "c": 11.179}, "sites": [["Na", "4c", 0, 0.1891, 0.25], ["Hg", "8f", 0, 0.1367, 0.5685], ["F", "4c", 0, 0.7729, 0.25], ["F", "8f", 0, 0.051, 0.113], ["F", "8f", 0, 0.2954, 0.0736]], "relaxed_in": "r²SCAN", "starting_structure": "a calculated one from the Alexandria database"}, "values": {"mean_charges_e": {"Na": 0.91, "Hg": 1.33, "F": -0.71}, "mean_basin_volumes_Å3": {"Na": 8.5, "Hg": 19.7, "F": 15.9}}, "ground_state": {"method": "r²SCAN", "program": "our DFT code", "energy_above_hull_meV_per_atom": 48, "magnetic_order": "none"}, "notes_on_the_results": {"notes": ["The basins leave out 10% of the cell, where the density is under 0.001 electrons per bohr³."]}, "run_times": {"this_property": ["Our DFT code, r²SCAN single point with Bader charges (16 atoms, 180 k-points): 33 s on 4 vCPUs (Intel Xeon)."]}}